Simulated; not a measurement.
{"formula": "Mg3MnO4", "space_group": "I4/mmm", "property": "band gap", "method": {"name": "HSE06, without phonons or spin–orbit coupling", "program": "dft", "known_error": "In our tests on eight chalcogenides of divalent manganese, HSE06 missed the measured gap by 0.3 eV on average, and was about 1 eV too narrow in the one oxide."}, "notes": ["Whether the gap is direct is judged in the zone of the magnetic cell, which is twice as large as the crystal's primitive cell and folds its bands.", "Excitations within a partly filled d shell can absorb light far below this gap.", "The remaining notes are on the crystal's structure and ground state.", "r²SCAN+U can choose the wrong magnetic order, or give one to a crystal that really has none."], "structure": {"cell": {"a": 4.278, "c": 8.566}, "sites": [["Mg", "2a", 0, 0, 0], ["Mg", "4d", 0, 0.5, 0.25], ["Mn", "2b", 0, 0, 0.5], ["O", "4c", 0, 0.5, 0], ["O", "4e", 0, 0, 0.2408]], "relaxed_in": "r²SCAN+U (U = 1.7 eV on Mn)", "starting_structure": "a calculated one from the Materials Project"}, "values": {"band_gap_eV": 3.72, "gap_type": "indirect", "least_direct_gap_eV": 3.92, "sizes_of_the_largest_moments_within_atomic_spheres_μB": {"Mn": 4.17}}, "ground_state": {"method": "r²SCAN+U", "program": "dft", "energy_above_hull_meV_per_atom": 24, "band_gap_eV": 2.92, "magnetic_order": "antiferromagnetic"}, "run_times": {"this_property": ["HSE06 single point with band energies (16 atoms, 48 k-points, bands at 1 k-point, spin-polarised): 63 s on 16 vCPUs (Intel Xeon)."]}}